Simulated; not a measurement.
{"series": "ZnO with 6 X on cation sites and 3 cation vacancies, in a cell of 48 formula units, stress-free", "what_changes": "the element X", "about": "These values are gathered from the members' own records, and the series may have further members that aren't given here. A pair of members is compared in the methods that have both. The methods disagree on it if two put it in opposite orders, each by more than any stated margin, and it's otherwise too close to tell if one is within that margin. Signs are counted likewise. A percentage is null where the mean size is within the margin. Agreement between methods doesn't show that they're right.", "quantities": [{"quantity": "the rock salt phase's energy over the wurtzite phase's, in meV per formula unit", "methods_and_checks": ["DFT, from structures that the learned potential PET-MAD proposed. Each semilocal functional has its own relaxations, and any other method is a single point on those of r²SCAN+rVV10. Rock salt's cations are always quasi-random. The nearest checks against measurements follow, for r²SCAN+rVV10. The dopant's share past which rock salt is lower than wurtzite, against where it first appears in films: 33% off on 4 values (mark 25%). This missed our marks. It's 49% against 35 to 40% in AlScN, 37% against 58% in ZnMgO, and 19% against 30% in AlCrN."], "members": [{"member": "Al", "r²SCAN+rVV10": 78.4, "r²SCAN": 127.5, "PBEsol": 127.7, "LDA": 111.4, "HSE06": 173.5}, {"member": "Ga", "r²SCAN+rVV10": 68.3, "r²SCAN": 120.4, "PBEsol": 131.1, "LDA": 113.8, "HSE06": 176.1}, {"member": "In", "r²SCAN+rVV10": 42.0, "r²SCAN": 90.9, "PBEsol": 107.0, "LDA": 92.5, "HSE06": 145.3}, {"member": "Sc", "r²SCAN+rVV10": 9.1, "r²SCAN": 58.5, "PBEsol": 73.7, "LDA": 52.2, "HSE06": 107.7}, {"member": "Y", "r²SCAN+rVV10": 44.8, "r²SCAN": 86.9, "PBEsol": 94.8, "LDA": 84.7, "HSE06": 124.9}, {"member": "La", "note": "Its own record lists a doubt. In r²SCAN, the rock salt phase distorted past our own limit of 0.40 Å rms. In PBEsol, the rock salt phase distorted past our own limit of 0.40 Å rms. In LDA, the rock salt phase distorted past our own limit of 0.40 Å rms.", "r²SCAN+rVV10": 122.4, "HSE06": 209.8}], "agreement": {"margin": 2.0, "all methods": {"on_each_member's_sign": {"agree": 6, "disagree": 0}, "on_each_pair's_order": {"agree": 13, "disagree": 2}}, "HSE06 against r²SCAN+rVV10": {"on_each_member's_sign": {"agree": 6, "disagree": 0}, "on_each_pair's_order": {"agree": 13, "disagree": 2}, "mean_difference": 95.4, "mean_absolute_difference_as_percent_of_the_mean_size": 156.8, "mean_absolute_difference_in_changes_between_members_as_percent_of_their_mean_size": 27.1}, "r²SCAN against r²SCAN+rVV10": {"on_each_member's_sign": {"agree": 5, "disagree": 0}, "on_each_pair's_order": {"agree": 9, "disagree": 1}, "mean_difference": 48.3, "mean_absolute_difference_as_percent_of_the_mean_size": 99.6, "mean_absolute_difference_in_changes_between_members_as_percent_of_their_mean_size": 12.4}, "PBEsol against r²SCAN+rVV10": {"on_each_member's_sign": {"agree": 5, "disagree": 0}, "on_each_pair's_order": {"agree": 8, "disagree": 2}, "mean_difference": 58.3, "mean_absolute_difference_as_percent_of_the_mean_size": 120.2, "mean_absolute_difference_in_changes_between_members_as_percent_of_their_mean_size": 27.9}, "LDA against r²SCAN+rVV10": {"on_each_member's_sign": {"agree": 5, "disagree": 0}, "on_each_pair's_order": {"agree": 8, "disagree": 2}, "mean_difference": 42.4, "mean_absolute_difference_as_percent_of_the_mean_size": 87.4, "mean_absolute_difference_in_changes_between_members_as_percent_of_their_mean_size": 24.6}}}, {"quantity": "the wurtzite phase's gap, in eV", "methods_and_checks": ["DFT, from structures that the learned potential PET-MAD proposed. Each semilocal functional has its own relaxations, and any other method is a single point on those of r²SCAN+rVV10. The gap counts a defect's level. The nearest checks against measurements follow. The HSE06 gap, against AlScN, AlBN, AlYN and ZnMgO films: 12% off on 13 values (mark 10%); the changes are 39% off; 7 of 8 go the right way. This missed our marks."], "members": [{"member": "Al", "r²SCAN+rVV10": 1.35, "r²SCAN": 1.38, "PBEsol": 0.86, "LDA": 0.96, "HSE06": 2.6}, {"member": "Ga", "r²SCAN+rVV10": 1.23, "r²SCAN": 1.25, "PBEsol": 0.73, "LDA": 0.82, "HSE06": 2.51}, {"member": "In", "r²SCAN+rVV10": 0.97, "r²SCAN": 1.0, "PBEsol": 0.48, "LDA": 0.55, "HSE06": 2.22}, {"member": "Sc", "r²SCAN+rVV10": 1.65, "r²SCAN": 1.67, "PBEsol": 1.15, "LDA": 1.24, "HSE06": 2.93}, {"member": "Y", "r²SCAN+rVV10": 1.29, "r²SCAN": 1.28, "PBEsol": 0.79, "LDA": 0.89, "HSE06": 2.52}, {"member": "La", "r²SCAN+rVV10": 1.7, "r²SCAN": 1.67, "PBEsol": 1.17, "LDA": 1.29, "HSE06": 2.94}], "agreement": {"margin": 0.03, "all methods": {"on_each_member's_sign": {"agree": 6, "disagree": 0}, "on_each_pair's_order": {"agree": 13, "disagree": 0, "too_close_to_tell": 2}}, "r²SCAN against r²SCAN+rVV10": {"on_each_member's_sign": {"agree": 6, "disagree": 0}, "on_each_pair's_order": {"agree": 13, "disagree": 0, "too_close_to_tell": 2}, "mean_difference": 0.01, "mean_absolute_difference_as_percent_of_the_mean_size": 1.7, "mean_absolute_difference_in_changes_between_members_as_percent_of_their_mean_size": 8.5}, "PBEsol against r²SCAN+rVV10": {"on_each_member's_sign": {"agree": 6, "disagree": 0}, "on_each_pair's_order": {"agree": 14, "disagree": 0, "too_close_to_tell": 1}, "mean_difference": -0.502, "mean_absolute_difference_as_percent_of_the_mean_size": 36.8, "mean_absolute_difference_in_changes_between_members_as_percent_of_their_mean_size": 4.6}, "LDA against r²SCAN+rVV10": {"on_each_member's_sign": {"agree": 6, "disagree": 0}, "on_each_pair's_order": {"agree": 15, "disagree": 0}, "mean_difference": -0.407, "mean_absolute_difference_as_percent_of_the_mean_size": 29.8, "mean_absolute_difference_in_changes_between_members_as_percent_of_their_mean_size": 3.6}, "HSE06 against r²SCAN+rVV10": {"on_each_member's_sign": {"agree": 6, "disagree": 0}, "on_each_pair's_order": {"agree": 13, "disagree": 0, "too_close_to_tell": 2}, "mean_difference": 1.26, "mean_absolute_difference_as_percent_of_the_mean_size": 91.9, "mean_absolute_difference_in_changes_between_members_as_percent_of_their_mean_size": 7.4}}}, {"quantity": "the barrier to uniform reversal by the layered hexagonal structure, in meV per formula unit", "methods_and_checks": ["DFT, from structures that the learned potential PET-MAD proposed. Each semilocal functional has its own relaxations, and any other method is a single point on those of r²SCAN+rVV10. A barrier is its top over the starting state, so it leaves out the larger climb from any lower structure on the way. Barriers have no measured values. The nearest checks against measurements follow, for r²SCAN+rVV10. The steepest slope of a uniform reversal's energy against its polarisation, in stress-free cells, against alloy films' coercive fields: 4.0 times as large on 9 values (mark 50%). This missed our marks. In clamped AlScN it's 6 times. Films switch by nuclei and moving walls. That slope's relative changes, against those of coercive fields: the changes are 39% off; 12 of 14 go the right way. This met our marks."], "members": [{"member": "Al", "r²SCAN+rVV10": 59.9, "r²SCAN": 70.9, "PBEsol": 68.0, "LDA": 64.6, "HSE06": 80.2}, {"member": "Ga", "r²SCAN+rVV10": 62.6, "r²SCAN": 74.4, "PBEsol": 76.1, "LDA": 73.6, "HSE06": 86.6}, {"member": "In", "r²SCAN+rVV10": 53.5, "r²SCAN": 62.0, "PBEsol": 64.6, "LDA": 65.3, "HSE06": 70.3}, {"member": "Sc", "r²SCAN+rVV10": 42.9, "r²SCAN": 52.0, "PBEsol": 54.6, "LDA": 53.0, "HSE06": 59.4}, {"member": "Y", "note": "Its own record lists a doubt. On the route by the layered hexagonal structure, in r²SCAN+rVV10, r²SCAN, PBEsol and LDA, an atom ends on another site than its own, as when it fills a vacancy. That hop is part of the route's energies and of the charge that it moves.", "r²SCAN+rVV10": 112.9, "r²SCAN": 122.9, "PBEsol": 121.1, "LDA": 122.5, "HSE06": 133.2}, {"member": "La", "r²SCAN+rVV10": 139.8, "r²SCAN": 148.3, "PBEsol": 142.8, "LDA": 145.9, "HSE06": 159.5}], "agreement": {"margin": 2.0, "all methods": {"on_each_member's_sign": {"agree": 6, "disagree": 0}, "on_each_pair's_order": {"agree": 14, "disagree": 0, "too_close_to_tell": 1}}, "r²SCAN against r²SCAN+rVV10": {"on_each_member's_sign": {"agree": 6, "disagree": 0}, "on_each_pair's_order": {"agree": 15, "disagree": 0}, "mean_difference": 9.82, "mean_absolute_difference_as_percent_of_the_mean_size": 12.5, "mean_absolute_difference_in_changes_between_members_as_percent_of_their_mean_size": 3.7}, "PBEsol against r²SCAN+rVV10": {"on_each_member's_sign": {"agree": 6, "disagree": 0}, "on_each_pair's_order": {"agree": 15, "disagree": 0}, "mean_difference": 9.27, "mean_absolute_difference_as_percent_of_the_mean_size": 11.8, "mean_absolute_difference_in_changes_between_members_as_percent_of_their_mean_size": 9.9}, "LDA against r²SCAN+rVV10": {"on_each_member's_sign": {"agree": 6, "disagree": 0}, "on_each_pair's_order": {"agree": 14, "disagree": 0, "too_close_to_tell": 1}, "mean_difference": 8.88, "mean_absolute_difference_as_percent_of_the_mean_size": 11.3, "mean_absolute_difference_in_changes_between_members_as_percent_of_their_mean_size": 7.6}, "HSE06 against r²SCAN+rVV10": {"on_each_member's_sign": {"agree": 6, "disagree": 0}, "on_each_pair's_order": {"agree": 15, "disagree": 0}, "mean_difference": 19.6, "mean_absolute_difference_as_percent_of_the_mean_size": 24.9, "mean_absolute_difference_in_changes_between_members_as_percent_of_their_mean_size": 7.3}}}, {"quantity": "the barrier on the lowest free path found, in meV per formula unit", "methods_and_checks": ["DFT, from structures that the learned potential PET-MAD proposed. Each semilocal functional has its own relaxations, and any other method is a single point on those of r²SCAN+rVV10. A barrier is its top over the starting state, so it leaves out the larger climb from any lower structure on the way. On a free path the rows of atoms needn't reverse in step, so its barrier depends on the cell's size. The main method is r²SCAN+rVV10. The other methods have only the saddle that is highest in the main one. Barriers have no measured values. The nearest checks against measurements follow, for r²SCAN+rVV10. The steepest slope of a uniform reversal's energy against its polarisation, in stress-free cells, against alloy films' coercive fields: 4.0 times as large on 9 values (mark 50%). This missed our marks. In clamped AlScN it's 6 times. Films switch by nuclei and moving walls. That slope's relative changes, against those of coercive fields: the changes are 39% off; 12 of 14 go the right way. This met our marks."], "members": [{"member": "Al", "r²SCAN+rVV10": 36.6, "r²SCAN": 32.3, "PBEsol": 29.0, "LDA": 34.1, "HSE06": 25.8}, {"member": "Ga", "r²SCAN+rVV10": 51.8, "r²SCAN": 48.5, "PBEsol": 46.9, "LDA": 52.5, "HSE06": 45.0}, {"member": "In", "note": "Its own record lists a doubt. In LDA no saddle was found near the free path's top, so it has no value there.", "r²SCAN+rVV10": 43.2, "r²SCAN": 43.6, "PBEsol": 42.1, "HSE06": 48.0}, {"member": "Sc", "note": "Its own record lists a doubt. In r²SCAN, PBEsol and LDA no saddle was found near the free path's top, so it has no value there.", "r²SCAN+rVV10": 31.7, "HSE06": 42.6}, {"member": "Y", "note": "The free path began as the route by the layered hexagonal structure. Its own record lists a doubt. On the route by the layered hexagonal structure, in r²SCAN+rVV10, r²SCAN, PBEsol and LDA, an atom ends on another site than its own, as when it fills a vacancy. That hop is part of the route's energies and of the charge that it moves.", "r²SCAN+rVV10": 63.7, "r²SCAN": 59.1, "PBEsol": 56.3, "LDA": 62.2, "HSE06": 54.7}, {"member": "La", "note": "Its own record lists a doubt. In r²SCAN, PBEsol and LDA no saddle was found near the free path's top, so it has no value there.", "r²SCAN+rVV10": 51.4, "HSE06": 50.9}], "agreement": {"margin": 2.0, "all methods": {"on_each_member's_sign": {"agree": 6, "disagree": 0}, "on_each_pair's_order": {"agree": 12, "disagree": 2, "too_close_to_tell": 1}}, "HSE06 against r²SCAN+rVV10": {"on_each_member's_sign": {"agree": 6, "disagree": 0}, "on_each_pair's_order": {"agree": 12, "disagree": 2, "too_close_to_tell": 1}, "mean_difference": -1.9, "mean_absolute_difference_as_percent_of_the_mean_size": 15.4, "mean_absolute_difference_in_changes_between_members_as_percent_of_their_mean_size": 73.1}, "r²SCAN against r²SCAN+rVV10": {"on_each_member's_sign": {"agree": 4, "disagree": 0}, "on_each_pair's_order": {"agree": 6, "disagree": 0}, "mean_difference": -2.95, "mean_absolute_difference_as_percent_of_the_mean_size": 6.5, "mean_absolute_difference_in_changes_between_members_as_percent_of_their_mean_size": 17.8}, "PBEsol against r²SCAN+rVV10": {"on_each_member's_sign": {"agree": 4, "disagree": 0}, "on_each_pair's_order": {"agree": 6, "disagree": 0}, "mean_difference": -5.25, "mean_absolute_difference_as_percent_of_the_mean_size": 10.8, "mean_absolute_difference_in_changes_between_members_as_percent_of_their_mean_size": 24.5}, "LDA against r²SCAN+rVV10": {"on_each_member's_sign": {"agree": 3, "disagree": 0}, "on_each_pair's_order": {"agree": 3, "disagree": 0}, "mean_difference": -1.1, "mean_absolute_difference_as_percent_of_the_mean_size": 3.1, "mean_absolute_difference_in_changes_between_members_as_percent_of_their_mean_size": 11.8}}}, {"quantity": "the polarisation that reverses by the layered hexagonal structure, in μC/cm²", "methods_and_checks": ["DFT, from structures that the learned potential PET-MAD proposed. Each semilocal functional has its own relaxations, and any other method is a single point on those of r²SCAN+rVV10. The nearest checks against measurements follow, for r²SCAN+rVV10. The polarisation, against the remanent one of AlScN, AlBN, AlYN, AlGdN, GaScN and ZnMgO films: 7% off on 15 values (mark 10%); the changes are 37% off; 6 of 6 go the right way. This met our marks."], "members": [{"member": "Al", "r²SCAN+rVV10": 83.4, "r²SCAN": 82.9, "PBEsol": 83.4, "LDA": 85.8}, {"member": "Ga", "r²SCAN+rVV10": 80.4, "r²SCAN": 80.1, "PBEsol": 80.6, "LDA": 82.9}, {"member": "In", "r²SCAN+rVV10": 65.8, "r²SCAN": 66.4, "PBEsol": 68.0, "LDA": 69.4}, {"member": "Sc", "r²SCAN+rVV10": 68.0, "r²SCAN": 68.5, "PBEsol": 69.6, "LDA": 71.4}, {"member": "Y", "note": "Its own record lists a doubt. On the route by the layered hexagonal structure, in r²SCAN+rVV10, r²SCAN, PBEsol and LDA, an atom ends on another site than its own, as when it fills a vacancy. That hop is part of the route's energies and of the charge that it moves.", "r²SCAN+rVV10": 87.7, "r²SCAN": 87.1, "PBEsol": 88.0, "LDA": 90.4}, {"member": "La", "r²SCAN+rVV10": 83.7, "r²SCAN": 82.5, "PBEsol": 83.3, "LDA": 86.0}], "agreement": {"margin": 0.3, "all methods": {"on_each_member's_sign": {"agree": 6, "disagree": 0}, "on_each_pair's_order": {"agree": 14, "disagree": 0, "too_close_to_tell": 1}}, "r²SCAN against r²SCAN+rVV10": {"on_each_member's_sign": {"agree": 6, "disagree": 0}, "on_each_pair's_order": {"agree": 14, "disagree": 0, "too_close_to_tell": 1}, "mean_difference": -0.25, "mean_absolute_difference_as_percent_of_the_mean_size": 0.8, "mean_absolute_difference_in_changes_between_members_as_percent_of_their_mean_size": 7.8}, "PBEsol against r²SCAN+rVV10": {"on_each_member's_sign": {"agree": 6, "disagree": 0}, "on_each_pair's_order": {"agree": 14, "disagree": 0, "too_close_to_tell": 1}, "mean_difference": 0.65, "mean_absolute_difference_as_percent_of_the_mean_size": 1.0, "mean_absolute_difference_in_changes_between_members_as_percent_of_their_mean_size": 11.2}, "LDA against r²SCAN+rVV10": {"on_each_member's_sign": {"agree": 6, "disagree": 0}, "on_each_pair's_order": {"agree": 14, "disagree": 0, "too_close_to_tell": 1}, "mean_difference": 2.82, "mean_absolute_difference_as_percent_of_the_mean_size": 3.6, "mean_absolute_difference_in_changes_between_members_as_percent_of_their_mean_size": 6.1}}}]}